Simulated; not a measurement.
{"material": "amorphous SiO₂/largely crystalline HfO₂ with an oxide layer of 50% Dy and 50% Mg", "family": "dipole layers between amorphous silica and largely crystalline hafnia", "design": {"dopant": "Mg", "codopant": "Dy", "share": 50}, "added_cations_1e14_per_cm2": {"Dy": 3.63, "Mg": 3.63}, "method": "Learned potentials made this structure. NEP89 quenched the two films, and PET-MAD relaxed them, and then, with every mass set to 25 u, melted the middle of the stack at 5000 K, held it at 3200 K for 4.5 ps, cooled it to 1400 K in 9 ps and then to 100 K, and relaxed it. r²SCAN in our DFT code at 500 eV (PAW, Γ point, dipole correction) then relaxed it for up to 12 steps, towards 0.12 eV/Å. Atoms tagged 0 stayed where the potentials put them, and those tagged 2 moved as one body. The undoped stacks' and crystalline oxides' values were calculated beforehand in our DFT code, with the same PAW files. A threshold shift is the vacuum step of a blank, which is the same stack with a layer of HfO₂, less this stack's. The learned potential is poor for open 4f shells, so it melted Y in place of Dy, and only the DFT relaxation tells the two apart. There Dy is trivalent, with its 4f electrons held in the core, so their levels are left out of the gap.", "check_against_measurements": "This method missed its check: for six elements, differences between mean shifts were 0.32 V off, where 0.25 was allowed and predicting no change gives 0.44. That supports a large change's direction, and not its size. The other quantities are unchecked. Measured with Dy alone, in other stacks: about −0.25 V from a 1 nm cap, of which an unknown share reached the interface (Van Elshocht et al., Journal of Vacuum Science and Technology B 27, 209, 2009).", "limits": "There is no silicon channel, gate metal or fixed charge, and the layer was put at the interface by hand. The potentials have no explicit long-range electrostatics. PET-MAD's energies favour large dipoles more than r²SCAN's do, so it probably exaggerates differences between layers. The slab's free faces can set its gap. The melt's height is fixed by an assumed volume for each oxide, which the added thickness mostly repeats.", "note": "This is one small glass. Its step scatters from glass to glass by 0.6 to 1.2 V, depending on the layer, so only the mean of many is a prediction. A state's shares are as our DFT code divides it among the atoms, and another division would give other shares.", "caution": "Some of these results are doubtful; see the notes after them.", "zero_of_the_shifts": "The blank only adds HfO₂ to HfO₂, which should shift nothing, yet its vacuum step lies 0.26 ± 0.05 V from that of the stack with no layer, for an unknown cause. So the zero of these shifts is unsure by about that much, and those from the blank were mostly more negative than the measured ones.", "threshold_shift_of_all_cells_V": {"mean": -0.388, "standard_error": 0.078, "cells": 128, "mean_from_the_stack_with_no_layer": -0.124}, "r2SCAN": {"vacuum_step_hafnia_less_silica_eV": -2.093, "slab_gap_eV": 3.59, "highest_filled_state_shares": {"O": 0.95, "Si": 0.04, "Hf": 0.0, "Dy": 0.0, "Mg": 0.01}, "lowest_empty_state_shares": {"O": 0.53, "Si": 0.01, "Hf": 0.42, "Dy": 0.03, "Mg": 0.01}, "threshold_shift_V": 0.803, "largest_force_left_eV_per_angstrom": 0.092, "dopants": {"Dy": {"effective_coordination_number": 4.91, "oxygen_bond_angstrom": 2.244, "share_of_its_oxygens_on_Si": 0.43, "share_of_its_oxygens_on_Hf": 0.62}, "Mg": {"effective_coordination_number": 4.14, "oxygen_bond_angstrom": 2.015, "share_of_its_oxygens_on_Si": 0.73, "share_of_its_oxygens_on_Hf": 0.6}}, "Si_O_Si_bridges": 38, "oxygens_on_one_Si": 20, "O_O_bonds": 0}, "structure_from_the_learned_potentials": {"cell_angstrom": [10.5, 10.5, 29.0], "elements": "O O O Si O Si Si Si Si O O O Si O O Si O O Si O Si O O Si O Si O Si O Si O O O O O Si O O Si O Si O O O O O O Si O O O O O O O Si O Si Si Si Si O Si O O O O O Si O O O O Hf O Hf Hf O O O O O O O O O Hf Hf O O O Hf O Hf O O O O Hf O Hf O O O Hf O Hf Hf O O O O Hf Hf Hf O Hf Hf O Hf O O O Hf Hf Hf O O O Hf O Hf O O O O O O O O Hf O O O Dy O O O Dy O O O Mg Mg O Dy Mg O Dy O O Mg", "tags": "101001111001011111000011000010001111110101010010000100011110101101010100221221221222211121211122222122112111212212211112111122121221112121111222111111111111111111", "positions_angstrom": [[2.872, 5.389, 10.378], [8.64, 5.703, 7.757], [2.471, 9.822, 9.284], [5.654, 4.928, 6.947], [6.681, 10.021, 9.056], [5.9, 0.919, 9.34], [2.063, 3.492, 14.244], [2.753, 6.465, 11.593], [1.615, 4.829, 9.471], [6.353, 4.644, 8.393], [8.553, 8.902, 7.638], [0.525, 4.301, 10.54], [1.719, 0.686, 8.738], [9.219, 1.949, 11.312], [0.266, 7.453, 15.077], [10.11, 0.644, 10.823], [3.75, 6.228, 12.818], [9.21, 10.147, 9.86], [2.967, 1.622, 6.168], [2.766, 3.223, 5.857], [8.082, 9.222, 9.136], [2.188, 3.916, 8.226], [9.477, 5.098, 12.686], [2.982, 0.69, 14.179], [8.873, 7.211, 5.609], [7.969, 4.474, 8.603], [9.904, 9.843, 5.597], [2.728, 4.519, 6.811], [9.58, 0.016, 15.294], [0.227, 0.651, 6.138], [0.451, 7.987, 6.979], [4.494, 1.259, 5.675], [6.987, 3.214, 12.37], [6.935, 1.88, 10.116], [8.175, 4.206, 10.205], [3.256, 8.418, 9.42], [0.945, 1.28, 10.035], [7.584, 7.932, 9.974], [8.563, 2.838, 6.216], [0.116, 10.265, 12.036], [8.208, 5.837, 6.186], [4.586, 0.744, 10.188], [2.876, 1.287, 7.763], [1.87, 1.878, 14.314], [8.455, 3.114, 7.829], [5.592, 3.574, 6.081], [1.165, 6.428, 12.123], [9.53, 8.482, 6.425], [0.432, 0.506, 7.754], [6.58, 5.996, 6.138], [1.726, 0.815, 5.476], [2.803, 7.977, 10.968], [4.114, 5.325, 7.072], [0.811, 6.047, 8.765], [7.326, 1.817, 5.8], [0.41, 4.898, 12.066], [2.454, 9.775, 13.686], [6.718, 3.362, 16.01], [6.058, 7.857, 10.627], [1.43, 6.865, 7.513], [7.851, 2.775, 11.033], [1.761, 5.754, 6.362], [8.526, 9.372, 14.912], [1.48, 3.961, 12.826], [8.563, 4.352, 5.53], [6.196, 6.46, 11.409], [5.712, 1.647, 7.914], [4.852, 8.077, 9.51], [5.797, 2.002, 6.343], [5.747, 9.0, 11.775], [2.737, 7.598, 8.143], [9.898, 2.016, 5.834], [8.257, 3.007, 21.71], [9.731, 10.006, 23.095], [9.342, 2.999, 18.802], [9.732, 3.006, 23.095], [1.893, 8.256, 21.992], [9.878, 8.05, 19.264], [0.527, 4.754, 23.462], [3.006, 6.506, 21.707], [5.02, 6.412, 17.148], [5.728, 6.508, 21.513], [8.586, 1.257, 23.523], [3.334, 4.756, 23.521], [8.255, 6.509, 21.711], [1.058, 2.221, 17.452], [5.401, 3.186, 19.407], [0.624, 9.797, 19.362], [0.526, 8.256, 23.466], [7.011, 9.997, 14.668], [5.726, 10.006, 21.514], [5.702, 9.949, 19.414], [1.514, 4.707, 19.851], [0.735, 6.541, 19.365], [0.48, 3.005, 21.507], [5.775, 1.255, 23.47], [3.009, 3.006, 21.707], [8.586, 8.258, 23.524], [4.48, 3.005, 23.097], [1.794, 9.857, 17.739], [7.144, 1.257, 21.999], [3.333, 1.257, 23.52], [7.142, 4.714, 19.806], [6.875, 10.035, 17.679], [7.145, 4.757, 21.997], [5.0, 8.684, 15.765], [5.647, 6.437, 19.136], [8.33, 8.622, 18.164], [0.477, 10.005, 21.508], [8.347, 3.468, 16.267], [0.478, 6.506, 21.508], [8.587, 4.758, 23.522], [4.412, 5.799, 14.634], [7.142, 8.257, 22.0], [1.896, 4.754, 21.992], [1.534, 1.164, 19.822], [0.99, 6.069, 16.118], [2.771, 1.101, 17.579], [1.869, 6.76, 17.794], [4.477, 10.005, 23.098], [1.789, 8.23, 19.938], [6.429, 1.319, 19.825], [6.313, 3.711, 17.562], [8.291, 4.633, 18.124], [1.894, 1.256, 21.991], [9.731, 6.506, 23.095], [7.496, 6.581, 17.917], [5.775, 4.755, 23.467], [10.102, 5.543, 17.855], [4.478, 6.504, 23.097], [5.73, 3.005, 21.513], [5.62, 10.476, 16.115], [8.264, 8.312, 16.164], [6.184, 4.345, 14.828], [3.333, 8.256, 23.519], [7.078, 8.422, 19.798], [0.526, 1.257, 23.463], [4.416, 10.391, 17.92], [4.512, 4.923, 19.592], [3.764, 2.395, 18.663], [0.719, 2.974, 19.347], [3.005, 10.006, 21.708], [8.255, 10.007, 21.711], [5.774, 8.256, 23.472], [7.369, 5.371, 12.784], [2.863, 6.596, 15.472], [3.68, 3.847, 14.339], [6.187, 1.928, 15.516], [9.594, 1.546, 16.789], [8.72, 8.531, 13.54], [9.496, 10.392, 18.296], [6.222, 6.789, 14.262], [6.65, 8.505, 13.363], [4.297, 10.314, 11.776], [4.281, 1.1, 13.274], [0.563, 8.603, 13.228], [5.429, 2.659, 13.661], [4.592, 8.145, 19.218], [3.486, 8.129, 17.278], [3.601, 0.725, 15.736], [1.206, 4.221, 15.393], [6.516, 7.269, 16.158]]}, "structure_after_r2SCAN": {"cell_angstrom": [10.5, 10.5, 29.0], "elements": "O O O Si O Si Si Si Si O O O Si O O Si O O Si O Si O O Si O Si O Si O Si O O O O O Si O O Si O Si O O O O O O Si O O O O O O O Si O Si Si Si Si O Si O O O O O Si O O O O Hf O Hf Hf O O O O O O O O O Hf Hf O O O Hf O Hf O O O O Hf O Hf O O O Hf O Hf Hf O O O O Hf Hf Hf O Hf Hf O Hf O O O Hf Hf Hf O O O Hf O Hf O O O O O O O O Hf O O O Dy O O O Dy O O O Mg Mg O Dy Mg O Dy O O Mg", "tags": "101001111001011111000011000010001111110101010010000100011110101101010100221221221222211121211122222122112111212212211112111122121221112121111222111111111111111111", "positions_angstrom": [[2.932, 5.388, 10.302], [8.64, 5.703, 7.757], [2.454, 9.817, 9.278], [5.654, 4.928, 6.947], [6.681, 10.021, 9.056], [5.887, 0.907, 9.338], [2.392, 3.421, 14.136], [2.836, 6.435, 11.528], [1.635, 4.83, 9.452], [6.353, 4.644, 8.393], [8.553, 8.902, 7.638], [0.594, 4.259, 10.536], [1.719, 0.686, 8.738], [9.25, 1.895, 11.291], [0.73, 7.431, 14.984], [10.16, 0.608, 10.813], [3.882, 6.256, 12.713], [9.227, 10.109, 9.884], [2.967, 1.622, 6.168], [2.766, 3.223, 5.857], [8.082, 9.222, 9.136], [2.188, 3.916, 8.226], [9.668, 4.936, 12.761], [3.344, 0.614, 14.138], [8.873, 7.211, 5.609], [7.969, 4.474, 8.603], [9.904, 9.843, 5.597], [2.728, 4.519, 6.811], [10.034, -0.147, 15.207], [0.227, 0.651, 6.138], [0.451, 7.987, 6.979], [4.494, 1.259, 5.675], [7.126, 3.196, 12.359], [6.919, 1.879, 10.118], [8.217, 4.188, 10.205], [3.254, 8.426, 9.413], [0.957, 1.297, 10.022], [7.606, 7.907, 9.945], [8.563, 2.838, 6.216], [0.231, 10.256, 12.015], [8.208, 5.837, 6.186], [4.599, 0.656, 10.211], [2.876, 1.287, 7.763], [2.242, 1.808, 14.277], [8.455, 3.114, 7.829], [5.592, 3.574, 6.081], [1.287, 6.325, 12.132], [9.53, 8.482, 6.425], [0.432, 0.506, 7.754], [6.58, 5.996, 6.138], [1.726, 0.815, 5.476], [2.764, 7.971, 10.957], [4.114, 5.325, 7.072], [0.811, 6.047, 8.765], [7.326, 1.817, 5.8], [0.577, 4.784, 12.082], [2.813, 9.773, 13.438], [7.082, 3.289, 15.957], [6.091, 7.765, 10.606], [1.43, 6.865, 7.513], [7.904, 2.727, 10.994], [1.761, 5.754, 6.362], [8.919, 9.265, 14.819], [1.704, 3.838, 12.749], [8.563, 4.352, 5.53], [6.248, 6.315, 11.268], [5.712, 1.647, 7.914], [4.844, 8.061, 9.545], [5.797, 2.002, 6.343], [5.859, 8.873, 11.801], [2.737, 7.598, 8.143], [9.898, 2.016, 5.834], [8.745, 2.887, 21.634], [10.219, 9.886, 23.018], [9.802, 2.883, 18.723], [10.22, 2.886, 23.018], [2.381, 8.136, 21.915], [10.336, 7.924, 19.13], [1.014, 4.634, 23.386], [3.494, 6.386, 21.63], [5.475, 6.365, 17.188], [6.215, 6.388, 21.436], [9.073, 1.137, 23.447], [3.822, 4.636, 23.444], [8.743, 6.389, 21.634], [1.498, 2.1, 17.358], [5.85, 3.073, 19.342], [1.05, 9.658, 19.286], [1.014, 8.136, 23.389], [7.435, 9.972, 14.62], [6.214, 9.886, 21.437], [6.184, 9.836, 19.333], [1.98, 4.584, 19.773], [1.193, 6.416, 19.275], [0.968, 2.885, 21.43], [6.262, 1.136, 23.393], [3.496, 2.886, 21.63], [9.074, 8.138, 23.447], [4.968, 2.885, 23.02], [2.241, 9.712, 17.702], [7.632, 1.137, 21.922], [3.821, 1.137, 23.444], [7.652, 4.608, 19.742], [7.312, 9.913, 17.579], [7.633, 4.637, 21.92], [5.426, 8.587, 15.676], [6.144, 6.339, 19.092], [8.778, 8.505, 18.037], [0.965, 9.885, 21.431], [8.724, 3.322, 16.185], [0.966, 6.386, 21.432], [9.075, 4.639, 23.446], [4.726, 5.747, 14.411], [7.63, 8.137, 21.924], [2.384, 4.634, 21.915], [1.997, 1.044, 19.725], [1.418, 6.031, 16.029], [3.19, 0.968, 17.571], [2.297, 6.692, 17.712], [4.965, 9.886, 23.021], [2.237, 8.108, 19.87], [6.914, 1.204, 19.757], [6.736, 3.639, 17.524], [8.743, 4.507, 18.031], [2.382, 1.136, 21.914], [10.219, 6.386, 23.018], [7.976, 6.451, 17.819], [6.263, 4.635, 23.391], [10.564, 5.414, 17.77], [4.966, 6.385, 23.021], [6.218, 2.885, 21.436], [6.012, 10.38, 16.044], [8.641, 8.182, 16.044], [6.508, 4.317, 14.838], [3.821, 8.136, 23.442], [7.581, 8.315, 19.713], [1.014, 1.137, 23.386], [4.86, 10.279, 17.873], [5.015, 4.813, 19.571], [4.219, 2.284, 18.611], [1.171, 2.863, 19.256], [3.493, 9.886, 21.631], [8.742, 9.887, 21.634], [6.262, 8.136, 23.396], [7.588, 5.329, 12.605], [3.327, 6.513, 15.454], [4.005, 3.803, 14.132], [6.478, 1.873, 15.497], [10.038, 1.424, 16.675], [9.05, 8.426, 13.441], [9.946, 10.278, 18.186], [6.533, 6.728, 14.1], [6.953, 8.515, 13.31], [4.403, 10.192, 11.821], [4.675, 1.011, 13.294], [0.875, 8.573, 13.087], [5.709, 2.614, 13.648], [5.076, 8.051, 19.221], [3.965, 8.021, 17.274], [3.914, 0.532, 15.697], [1.612, 4.175, 15.32], [6.914, 7.094, 16.043]]}, "notes_on_the_results": {"known_limit": "Where our DFT code holds a lanthanide's 4f shell in the core, it uses pslibrary's PAW files with an added f projector. That projector was set by agreement with VASP, so a repeat in VASP isn't wholly independent. "}, "run_times": ["melt and quench of 2 cells with the learned potential PET-MAD, 64 runs (162 atoms): 2,444 to 7,464 s each on 4 vCPUs (AMD EPYC, Intel Xeon).", "r²SCAN relaxation in our DFT code, 128 runs (162 atoms): 111 to 1,557 s each on 16 vCPUs (AMD EPYC, Intel Xeon).", "HSE06 single point in our DFT code, 4 runs (162 atoms): 434 to 1,188 s each on 16 vCPUs (AMD EPYC, Intel Xeon)."]}